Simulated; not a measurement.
{"formula": "Ag2MgSnTe4", "space_group": "I-42m", "property": "band gap under pressure", "method": {"name": "r²SCAN+rVV10, from cells of slightly less and more volume with the shape and atoms relaxed, at 0 K", "program": "dft", "known_error": "In our tests of r²SCAN on nine mostly stiff crystals without moments, the gap's dE/d ln V was on average 1.0 eV from the measured one and its dE/dP 7 meV per GPa, though a soft crystal's error per GPa can be many times that."}, "notes": ["The remaining notes are on the crystal's structure and ground state.", "The ground state's two gaps alone don't show whether spin–orbit coupling has inverted the bands.", "r²SCAN+rVV10 puts Cu's and Ag's filled d levels too high, so such a compound's gap is typically 0.6 to 1.1 eV too narrow, and can close.", "With spin–orbit coupling a gap in r²SCAN+rVV10 is usually too narrow, unless the bands are inverted, so it needn't be nearer the real one than the gap without."], "caution": "Some of these results are doubtful; see the notes after them.", "values": {"gap_slope_with_pressure_meV_per_GPa": 37.2, "gap_slope_with_log_volume_eV": -1.6, "least_direct_gap_slope_with_log_volume_eV": -1.6, "hydrostatic_bulk_modulus_GPa": 42.9}, "structure": {"cell": {"a": 6.396, "c": 12.93}, "sites": [["Ag", "4d", 0, 0.5, 0.25], ["Mg", "2a", 0, 0, 0], ["Sn", "2b", 0, 0, 0.5], ["Te", "8i", 0.2478, 0.2478, 0.3726]], "relaxed_in": "r²SCAN+rVV10", "starting_structure": "a calculated one, made by putting other elements into a structure from the Materials Project or the Crystallography Open Database and relaxing it with the learned potential PET-OMat"}, "ground_state": {"method": "r²SCAN+rVV10", "program": "dft", "energy_above_hull_meV_per_atom": 42, "band_gap_eV": 0.4, "band_gap_with_spin_orbit_eV": 0.22, "magnetic_order": "none"}, "notes_on_the_results": {"notes": ["With 2% less and more volume (steps of 0.02 in ln V), and the shape and atoms relaxed, the pressure changes by +0.90 and −0.82 GPa, which is a bulk modulus of 42.9 GPa. Each 1% of volume changes a by 0.34% and c by 0.32%.", "The r²SCAN+rVV10 gap changes by +31 meV when squeezed and by −33 meV when stretched, so dE/d ln V is −1.60 eV and dE/dP is 37.2 meV per GPa.", "The gap stays direct, so the least direct gap has nearly the same slope.", "Spin–orbit coupling may invert the bands, and these values, which leave it out, could then be far off.", "The remaining notes are on the crystal's structure and ground state.", "Another structure of this formula, one from Alexandria in space group I-4, lies 8 meV per atom below the crystal."]}, "run_times": {"this_property": ["r²SCAN+rVV10 relaxation in a fixed cell, 5 runs (8 atoms, 147 k-points): from 7 s (1 step) to 15 s (3 steps) on 16 vCPUs (AMD EPYC), summing to 55 s.", "r²SCAN+rVV10 single point with band energies, 3 runs (8 atoms, 5×5×5 k-mesh, bands at 31 k-points): 19 s each on 4 vCPUs (AMD EPYC), summing to 57 s.", "Together these used 18 vCPU-minutes."]}}